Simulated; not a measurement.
{"series": "Zr(CH3O)(MeCp)* → Zr(CH3O)* + (MeCp)* (MeCp is methylcyclopentadienyl, C6H7), on the clean faces of conductors", "what_changes": "the face", "about": "These values are gathered from the members' own records, and the series may have further members that aren't given here. A pair of members is compared in the methods that have both. The methods disagree on it if two put it in opposite orders, each by more than any stated margin, and it's otherwise too close to tell if one is within that margin. Signs are counted likewise. A percentage is null where the mean size is within the margin. Agreement between methods doesn't show that they're right.", "quantities": [{"quantity": "the reaction's energy, in eV", "methods_and_checks": ["Plane-wave PAW DFT. rev-vdW-DF2 made the structures and vibrations, from starts that learned potentials proposed, and r²SCAN+rVV10, optB88-vdW and RPBE are single points on those structures. optB88-vdW is close kin to rev-vdW-DF2, so their agreement shows little, and RPBE has no dispersion, so it binds large fragments too weakly. A star marks what is adsorbed. Each fragment is alone in its cell on a clean face, where a film that grows is crowded and rough. Energies are electronic, with no zero-point energy unless they say so. Against 9 binding energies of H, O and small molecules on Ru, Rh and Ir, derived from measurements, the mean absolute error was 0.33 eV (29% of the mean size) in rev-vdW-DF2, 0.49 (43%) in r²SCAN+rVV10, 0.33 (29%) in optB88-vdW and 0.29 (25%) in RPBE. In rev-vdW-DF2, all of them were too strong. RPBE's error is mostly that of NH₃ and two alkanes, which it binds too weakly or not at all. In rev-vdW-DF2, 7 differences between them of over 0.2 eV (0.61 on average) were 25% off, and 100% had the right sign. So rev-vdW-DF2 missed our pass mark (0.2 eV and 25%, with differences under 50% off and 85% right in sign). Trends between faces are barely tested. No measured case had a halogen, a precursor or a large ligand, or was on Mo or a compound. In all 26 whole reactions that were checked against tabulated enthalpies (of metal halides, carbonyls and RuO₄), all four methods put the way from the gaseous precursor to the film too far uphill, by a mean 1.6 to 1.9 eV a molecule (47% to 57% of the mean size). Their spread doesn't show this error, and how it's shared among the steps is unknown."], "members": [{"member": "D0₂₃-ZrAl₃(110)", "rev-vdW-DF2": 1.4, "r²SCAN+rVV10": 1.55, "optB88-vdW": 1.4, "RPBE": 1.01}, {"member": "ZrSi₂(021)", "rev-vdW-DF2": 1.09, "r²SCAN+rVV10": 1.15, "optB88-vdW": 1.11, "RPBE": 0.89}], "agreement": {"margin": 0.05, "all methods but RPBE": {"on_each_member's_sign": {"agree": 2, "disagree": 0}, "on_each_pair's_order": {"agree": 1, "disagree": 0}}, "all methods": {"on_each_member's_sign": {"agree": 2, "disagree": 0}, "on_each_pair's_order": {"agree": 1, "disagree": 0}}, "r²SCAN+rVV10 against rev-vdW-DF2": {"on_each_member's_sign": {"agree": 2, "disagree": 0}, "on_each_pair's_order": {"agree": 1, "disagree": 0}, "mean_difference": 0.105, "mean_absolute_difference_as_percent_of_the_mean_size": 8.4, "mean_absolute_difference_in_changes_between_members_as_percent_of_their_mean_size": 29.0}, "optB88-vdW against rev-vdW-DF2": {"on_each_member's_sign": {"agree": 2, "disagree": 0}, "on_each_pair's_order": {"agree": 1, "disagree": 0}, "mean_difference": 0.01, "mean_absolute_difference_as_percent_of_the_mean_size": 0.8, "mean_absolute_difference_in_changes_between_members_as_percent_of_their_mean_size": 6.5}, "RPBE against rev-vdW-DF2": {"on_each_member's_sign": {"agree": 2, "disagree": 0}, "on_each_pair's_order": {"agree": 1, "disagree": 0}, "mean_difference": -0.295, "mean_absolute_difference_as_percent_of_the_mean_size": 23.7, "mean_absolute_difference_in_changes_between_members_as_percent_of_their_mean_size": 61.3}}}, {"quantity": "the barrier, as the rise from the reactants to the highest of them, the top and the products, in eV", "methods_and_checks": ["Plane-wave PAW DFT. rev-vdW-DF2 made the structures and vibrations, from starts that learned potentials proposed, and r²SCAN+rVV10, optB88-vdW and RPBE are single points on those structures. optB88-vdW is close kin to rev-vdW-DF2, so their agreement shows little, and RPBE has no dispersion, so it binds large fragments too weakly. A star marks what is adsorbed. Each fragment is alone in its cell on a clean face, where a film that grows is crowded and rough. Energies are electronic, with no zero-point energy unless they say so. Against 15 barriers of small molecules on Ru, Rh, Ir and NiAl, derived from measurements (three are those of functionals that match molecular beams, one of them RPBE), the mean absolute error was 0.41 eV (46% of the mean size) in rev-vdW-DF2, 0.50 (55%) in r²SCAN+rVV10, 0.35 (39%) in optB88-vdW and 0.16 (18%) in RPBE. On average rev-vdW-DF2 put the 7 from the gas 0.56 eV (77%) too low, the 5 splittings on the surface 0.29 eV (31%) too low and the 3 recombinations 0.28 eV (22%) too high. In rev-vdW-DF2, 29 differences between them of over 0.2 eV (0.87 on average) were 58% off, and 86% had the right sign. So rev-vdW-DF2 missed our pass mark (0.2 eV and 25%, with differences under 50% off and 85% right in sign). RPBE met it. Trends between faces are barely tested. No measured case had a halogen, a precursor or a large ligand, or was on Mo or a silicide. In all 26 whole reactions that were checked against tabulated enthalpies (of metal halides, carbonyls and RuO₄), all four methods put the way from the gaseous precursor to the film too far uphill, by a mean 1.6 to 1.9 eV a molecule (47% to 57% of the mean size). Their spread doesn't show this error, and how it's shared among the steps is unknown."], "members": [{"member": "D0₂₃-ZrAl₃(110)", "note": "The saddle's mode hardly changes the reacting Zr–C distance, so it's mainly another motion, such as a turn, a slide or an approach to the slab.", "rev-vdW-DF2": 1.91, "r²SCAN+rVV10": 2.12, "optB88-vdW": 1.88, "RPBE": 1.65}, {"member": "ZrSi₂(021)", "rev-vdW-DF2": 1.9, "r²SCAN+rVV10": 2.08, "optB88-vdW": 1.89, "RPBE": 1.7}], "agreement": {"margin": 0.05, "all methods but RPBE": {"on_each_member's_sign": {"agree": 2, "disagree": 0}, "on_each_pair's_order": {"agree": 0, "disagree": 0, "too_close_to_tell": 1}}, "all methods": {"on_each_member's_sign": {"agree": 2, "disagree": 0}, "on_each_pair's_order": {"agree": 0, "disagree": 0, "too_close_to_tell": 1}}, "r²SCAN+rVV10 against rev-vdW-DF2": {"on_each_member's_sign": {"agree": 2, "disagree": 0}, "on_each_pair's_order": {"agree": 0, "disagree": 0, "too_close_to_tell": 1}, "mean_difference": 0.195, "mean_absolute_difference_as_percent_of_the_mean_size": 10.2, "mean_absolute_difference_in_changes_between_members_as_percent_of_their_mean_size": null}, "optB88-vdW against rev-vdW-DF2": {"on_each_member's_sign": {"agree": 2, "disagree": 0}, "on_each_pair's_order": {"agree": 0, "disagree": 0, "too_close_to_tell": 1}, "mean_difference": -0.02, "mean_absolute_difference_as_percent_of_the_mean_size": 1.0, "mean_absolute_difference_in_changes_between_members_as_percent_of_their_mean_size": null}, "RPBE against rev-vdW-DF2": {"on_each_member's_sign": {"agree": 2, "disagree": 0}, "on_each_pair's_order": {"agree": 0, "disagree": 0, "too_close_to_tell": 1}, "mean_difference": -0.23, "mean_absolute_difference_as_percent_of_the_mean_size": 12.1, "mean_absolute_difference_in_changes_between_members_as_percent_of_their_mean_size": null}}}]}